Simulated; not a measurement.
{"formula": "NaRu(CO3)2", "space_group": "R-3", "property": "Mössbauer parameters", "of": {"nucleus": "99Ru"}, "method": {"name": "r²SCAN", "program": "dft", "known_error": "In our tests its isomer shifts missed 11 measured ones by 0.06 mm/s on average, of a range of 1.9."}, "notes": ["The parameters are for atoms at rest. Velocities are for the γ ray of 89.4 keV. The coupling is eQVzz, for the excited level's tabulated quadrupole moment Q of +231 mb (Stone, IAEA, INDC(NDS)-0833, 2021).", "The hyperfine field rests on the calculated magnetic order, leaves out its orbital and dipolar parts, which can be as large, and isn't given as a value. In our tests on two oxides, with parallel spins, it was 0.9 and 2.9 times the measured one.", "The isomer shift is against Ru metal, from the density at the nucleus by a straight line that is fitted to the measured shifts of 11 sites. Four of those are complex ions, which we calculated in salts of our own choice. We haven't compared this nucleus's calculated couplings with measured ones.", "The gradients are those of the magnetic state, whose order, uneven filling of the orbitals or slight distortion can give a site a gradient or an asymmetry that the structure's symmetry forbids.", "The gradient at Ru depends on how its open d shell is filled, which spin–orbit coupling, left out here, can change. In our tests on four salts of Fe with nearly degenerate d orbitals, the splittings were mostly 1.6 to 3 times too large.", "The remaining notes are on the crystal's structure and ground state.", "r²SCAN can choose the wrong magnetic order, or give one to a crystal that really has none."], "caution": "The crystal's structure or ground state is in some doubt; see the notes after the results.", "structure": {"cell": {"a": 4.751, "c": 15.96}, "sites": [["Na", "3a", 0, 0, 0], ["Ru", "3b", 0, 0, 0.5], ["C", "6c", 0, 0, 0.2379], ["O", "18f", 0.0157, 0.2781, 0.2391]], "relaxed_in": "r²SCAN", "starting_structure": "a calculated one from the Alexandria database"}, "values": {"sites": {"Ru": {"isomer_shift_mm_per_s": -0.7, "quadrupole_coupling_mm_per_s": 1.53, "Vzz_1e21_V_per_m2": 19.7, "asymmetry": 0.11, "Vzz_axis": "along c", "contact_hyperfine_field_T": null}}}, "ground_state": {"method": "r²SCAN", "program": "dft", "energy_above_hull_meV_per_atom": 1, "magnetic_order": "antiferromagnetic"}, "notes_on_the_results": {"notes": ["At Ru the calculation gives a contact hyperfine field of size 22.6 T.", "By Löwdin's projections, Ru's d orbitals hold 6.42 electrons, and dxy + dx²−y² − (dxz + dyz)/2 − dz² is +0.58, with z along the axis of Vzz. These counts move charge from anions to cations, so they compare only between sites with like neighbours, and to about 0.03 electron. A positive imbalance makes Vzz more positive, but uneven p orbitals, which aren't counted, often outweigh it.", "The remaining notes are on the crystal's structure and ground state.", "Without a U, the gap in r²SCAN of a compound with moments on an open d shell can be several times too narrow.", "The ground state leaves out spin–orbit coupling, which is strong on Ru, and can change or remove the moments, and with them the order and any gap."]}, "run_times": {"this_property": ["r²SCAN single point with electric field gradients (20 atoms, 216 k-points, spin-polarised): 45 s on 16 vCPUs (Intel Xeon).", "r²SCAN single point (20 atoms, 216 k-points, spin-polarised): 69 s on 16 vCPUs (Intel Xeon).", "Together these used 30 vCPU-minutes."]}}